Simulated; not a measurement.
{"formula": "Hf2Pd2AlSb", "space_group": "I-42d", "property": "point defect", "of": {"defect": "Ge on Sb's site"}, "method": {"name": "HSE06 supercell at one k-point, with the atoms held where r²SCAN left them after a search in PBEsol, and corrected for its size", "program": "VASP 6.6.1, with our DFT code for the band gap and the permittivities, and pydefect 0.10.1 for the correction"}, "notes": ["Charges from +1 to −1 were calculated, in a supercell of 60 atoms whose images lie 11.7 Å apart. There, at one mean-value k-point, away from Γ, VASP relaxed eight defect structures with PBEsol, and then, with r²SCAN, the best at each charge that the defect held. A relaxation stops, often at its first step in the second functional, once it is predicted to gain under 4 meV more in the first or 8 meV in the second, and that gain is counted. One that runs out of steps may have up to 50 meV left. The size correction (after Kumagai and Oba) uses a static permittivity of 22 to 23 by axis.", "This method can miss carriers that trap themselves on low-spin Co in its oxides, so it may miss one on Pd here, and a shallow level may in truth be deep.", "Only the nearest neighbours are listed, so longer bonds may be left out.", "A shallow level's depth isn't the hybrid's own, since the model takes its mass and permittivity from the study in r²SCAN.", "The remaining notes are on the crystal's structure and ground state.", "In an intermetallic compound, boride, carbide or silicide of a transition metal, the gap in r²SCAN can be too wide as well as too narrow."], "caution": "Some of these results are doubtful; see the notes after them.", "values": {"host_band_gap_eV": 0.69, "stable_charges": [0, -1], "transition_levels": [{"charges": "0/-1", "above_valence_band_eV": 0.05, "below_conduction_band_eV": 0.64, "kind": "shallow acceptor"}]}, "structure": {"cell": {"a": 6.245, "c": 12.492}, "sites": [["Hf", "8c", 0, 0, 0.2449], ["Pd", "8d", 0.2425, 0.25, 0.125], ["Al", "4a", 0, 0, 0], ["Sb", "4b", 0, 0, 0.5]], "relaxed_in": "r²SCAN", "starting_structure": "a calculated one from the Open Quantum Materials Database"}, "ground_state": {"method": "r²SCAN", "program": "our DFT code", "energy_above_hull_meV_per_atom": 0, "magnetic_order": "none"}, "notes_on_the_results": {"notes": ["VASP then ran HSE06 on two of the defect's structures and on the perfect cell, with the atoms held. Those are the states that were stable in r²SCAN or might become so, and the hybrid hasn't tested any other charge. The valence-band top is the perfect cell's highest level, moved by r²SCAN's step from its k-point to the true top, and the gap of 0.7 eV is HSE06's by our DFT code. These values leave out spin–orbit coupling, which narrows the ground state's gap by 0.02 eV.", "As the Fermi level rises through the gap, the defect's charge goes from 0 to −1. (0/−1) is shallow: no deeper state of its hole was found, and a hydrogen-like model with a calculated band mass of 1.7 free-electron masses binds it by roughly 0.047 eV. No positive state was found to be stable in the gap.", "Counting from the valence-band top, the study from r²SCAN's energies, in the same gap, has (0/−1) shallow, about 0.047 eV from the valence-band top by a hydrogen-like model.", "At a charge of −1, it has 4 Pd at 2.70 Å and 6 Hf at 3.06 to 3.13 Å, where Sb had 4 Pd at 2.73 Å and 6 Hf at 3.12 to 3.19 Å.", "In HSE06 some of the charge is in a band at a charge of 0, so that state is left out.", "These further numbers aren't settled. A state at a charge of 0 isn't counted, since some of the charge is in a band. If it is counted, then by HSE06's own states, at 0 and −1, (0/−1) lies 0.05 eV above the valence-band top. The energy of so spread a hole depends on the cell. At its one k-point, the perfect crystal's highest filled level lies 0.16 eV below the valence-band top, and the hole gains up to 0.11 eV by exchange with itself."], "on_the_method": {"known_error": "Only two deep acceptors' levels were checked, which were 0.06 and 0.13 eV deeper than measured."}}, "run_times": {"this_property": ["Our DFT code, r²SCAN single point (12 atoms, 36 k-points): 18 s on 4 vCPUs (Intel Xeon).", "Our DFT code, HSE06 single point with band energies (12 atoms, 75 k-points, bands at 5 k-points): 4.8 min on 16 vCPUs (Intel Xeon).", "Our DFT code, r²SCAN single point with band energies (12 atoms, 75 k-points, bands at 4 k-points): 27 s on 4 vCPUs (Intel Xeon).", "Our DFT code, r²SCAN DFPT Γ-point phonons, permittivity and Born charges with their ground state (12 atoms, 147 k-points, further k-points of its own for the field's response): 4.9 min on 16 vCPUs (Intel Xeon).", "pydefect, finite-size charge corrections, 8 runs: 2 s each on 4 vCPUs (Intel Xeon), summing to 16 s.", "Its runs, timed or not, include those on the perfect crystal, and the semilocal search for the defect's structures."]}}